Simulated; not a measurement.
{"formula": "NbVO4", "space_group": "P2/c", "property": "lattice thermal conductivity", "of": {"temperature_K": 300}, "method": {"name": "the phonons' Boltzmann equation with three-phonon, four-phonon and isotope scattering but none by spins, and wave-like tunnelling between branches, on forces from r²SCAN+U", "program": "The DFT code, phono3py 4.13 and FourPhonon 1.3, with our own scripts for the force constants", "known_error": "In our test of r²SCAN near 300 K on 44 crystals that are bonded in three dimensions, it lay typically 13% above single crystals' measured values and 50% above polycrystals', and one in ten was off by a factor of 2. None of those was a metal or a magnet, or held hydrogen."}, "notes": ["Nb and V are ordered here on sites with like surroundings, over which a real sample may mix them at random. The conductivity is the ordered model's. Scattering by disorder is left out, so the disordered alloy's may be several times lower, above all where it mixes unlike masses.", "The conductivity is a mean over directions, for the perfect lattice as it is at 0 K, whether or not that survives to this temperature.", "The force constants were fitted to the forces in 58 randomly displaced supercells, with Born charges found by perturbation theory with PBEsol+U, on the crystal as relaxed in that, with a U of 2.4 eV on V.", "The forces are those of the antiferromagnetic state that was calculated, at 0 K. Heat that the spins carry is left out, and so is their scattering of phonons. That scattering would lower the lattice's part, above all where the spins are disordered. In our test at 300 K, MnF₂, MnO and MnTe, and NiO and Fe₂O₃ with a U, came out at 0.7 to 1.4 times their measured conductivities, but Cr₂O₃ at 3.4 times.", "The strongest bonds set the cubic forces' share, which says little of a loosely held atom.", "The carriers' medians are weighted by the heat that each mode carries, and that of the free path needn't be the product of the other two. These medians follow whichever modes still carry the heat, so more scattering can raise them.", "Branches are counted from the lowest at each wavevector.", "The phonons' mesh has 729 wavevectors, and a listed mode's share of the heat is that of all its equivalent wavevectors together. The modes nearest Γ also stand for the longer waves that the mesh misses, so their shares, and those of the lowest frequencies, depend on the mesh.", "Tunnelling between branches is in the conductivity, and is left out of the shares of the heat and of the medians.", "An element's sites are numbered in the order in which the structure lists them.", "The heat capacity and the diffusivity too are the vibrations' alone.", "Wavevectors q are in the reciprocal axes of the conventional cell.", "The remaining notes are on the crystal's structure and ground state.", "In our tests on oxides, the gap in r²SCAN with a U missed measured ones by 0.5 eV on average, and was about as often too wide as too narrow.", "r²SCAN+U can choose the wrong magnetic order, or give one to a crystal that really has none."], "structure": {"cell": {"a": 4.655, "b": 5.588, "c": 5.044, "beta": 91.82}, "sites": [["Nb", "2e", 0, 0.1814, 0.25], ["V", "2f", 0.5, 0.6566, 0.25], ["O", "4g", 0.2245, 0.1164, 0.5816], ["O", "4g", 0.2696, 0.3831, 0.0891]], "relaxed_in": "r²SCAN+U (U = 1 eV on V)", "starting_structure": "a calculated one from the Open Quantum Materials Database"}, "values": {"conductivity_W_per_m_K": 11, "conductivity_by_axis_W_per_m_K": {"a": 11, "b": 7.9, "c": 14}, "isotopically_pure_conductivity_W_per_m_K": 11, "conductivity_in_100_nm_grains_W_per_m_K": 7.3, "conductivity_by_axis_within_one_100_nm_grain_W_per_m_K": {"a": 7.0, "b": 5.5, "c": 9.3}, "frequency_below_which_heat_is_carried_in_100_nm_grains_cm-1": {"50%": 121, "90%": 307}, "percent_of_heat_by_the_lowest_three_branches_in_100_nm_grains": 58, "lattice_thermal_diffusivity_mm2_per_s": 3.8, "isochoric_heat_capacity_MJ_per_m3_K": 2.84, "heat_carriers": {"median_free_path_nm": 32, "median_speed_km_per_s": 3.6, "median_lifetime_ps": 7.6, "percent_of_heat_capacity_that_carries_half_the_heat": 1.1}, "frequency_below_which_heat_is_carried_cm-1": {"50%": 88, "90%": 267}, "percent_of_heat_by_frequency_cm-1": {"0 to 50": 20, "50 to 100": 36, "100 to 150": 16, "150 to 200": 11, "200 to 250": 6, "250 to 300": 4, "300 to 350": 3, "over 350": 4}, "percent_of_heat_by_branch": {"1": 23, "2": 25, "3": 24, "4": 4, "5": 4, "6": 3, "7 to 36": 17}, "modes_that_carry_the_most_heat": [{"branch": 3, "at": "q = (0, 0, 1/9)", "equivalent_wavevectors": 2, "frequency_cm-1": 59, "speed_km_per_s": 8.0, "lifetime_ps": 35, "percent_of_heat": 3.4}, {"branch": 3, "at": "q = (1/9, 0, 0)", "equivalent_wavevectors": 2, "frequency_cm-1": 59, "speed_km_per_s": 7.3, "lifetime_ps": 33, "percent_of_heat": 3.0}, {"branch": 2, "at": "q = (0, 0, 1/9)", "equivalent_wavevectors": 2, "frequency_cm-1": 32, "speed_km_per_s": 4.7, "lifetime_ps": 67, "percent_of_heat": 2.3}, {"branch": 3, "at": "q = (0, 1/9, 0)", "equivalent_wavevectors": 2, "frequency_cm-1": 51, "speed_km_per_s": 7.6, "lifetime_ps": 28, "percent_of_heat": 2.2}, {"branch": 2, "at": "q = (1/9, 0, 0)", "equivalent_wavevectors": 2, "frequency_cm-1": 35, "speed_km_per_s": 4.5, "lifetime_ps": 56, "percent_of_heat": 1.9}, {"branch": 1, "at": "q = (1/9, 1/9, 0)", "equivalent_wavevectors": 4, "frequency_cm-1": 36, "speed_km_per_s": 3.5, "lifetime_ps": 58, "percent_of_heat": 1.9}, {"branch": 1, "at": "q = (0, 0, 1/9)", "equivalent_wavevectors": 2, "frequency_cm-1": 28, "speed_km_per_s": 3.9, "lifetime_ps": 79, "percent_of_heat": 1.9}, {"branch": 3, "at": "q = (0, 1/9, 1/9)", "equivalent_wavevectors": 4, "frequency_cm-1": 74, "speed_km_per_s": 7.2, "lifetime_ps": 13, "percent_of_heat": 1.7}], "heat_capacity_weighted_anharmonic_linewidth_percent_of_frequency": 1.7, "cubic_forces_at_classical_thermal_displacements_percent_of_harmonic": 15, "four_phonon_percent_of_heat_carrying_phonons_scattering": 4, "tunnelling_percent_of_conductivity": 4}, "ground_state": {"method": "r²SCAN+U", "program": "dft", "energy_above_hull_meV_per_atom": 0, "magnetic_order": "antiferromagnetic"}, "notes_on_the_results": {"notes": ["The conductivity would be 4% higher without four-phonon scattering, and unchanged in the relaxation-time approximation.", "Our own correction for the longest sound waves, which phono3py's mesh samples poorly, gives 13% of the conductivity.", "The grains' walls are taken to scatter every phonon. The conductivity in grains includes 0.48 W/(m K) of tunnelling, which was calculated again with the walls' scattering added to the modes' widths. The values by axis within one grain include tunnelling.", "Tunnelling isn't calculated again for the mean values without four-phonon scattering and with one isotope of each element, but is held at 0.47 W/(m K).", "By the fitted force constants, the lowest optical mode at Γ is 146 cm⁻¹, moving the atoms mostly along a, with 78% of its kinetic energy on Nb and 13% on O; and the lowest mode of the waves that double the cell, at q = (0, 1/2, 0), is 74 cm⁻¹, moving the atoms mostly along a, with 65% of its kinetic energy on Nb, 22% on V and 14% on O (11% on O2). A mode can be low because its atoms are heavy, so these shares needn't show which atom is held most loosely.", "A separate calculation of its harmonic spectrum, by frozen waves, found no imaginary mode at its own wavevectors."]}, "run_times": {"this_property": ["Drawing of randomly displaced supercells: 2 s on 4 vCPUs (Intel Xeon).", "r²SCAN+U single point, 62 runs (spin-polarised): from 53 s (72 atoms, 12 k-points) to 3.9 min (120 atoms, 12 k-points) on 16 vCPUs (AMD EPYC), summing to 1.9 h.", "PBEsol+U single point, 4 runs (24 atoms, spin-polarised): from 10 s (24 k-points, light settings) to 17 s (36 k-points) on 4 vCPUs (AMD EPYC), summing to 58 s.", "PBEsol+U single point (24 atoms, 150 k-points, spin-polarised): 19 s on 16 vCPUs (AMD EPYC).", "PBEsol+U search for the lowest filling of the orbitals, 2 runs (24 atoms, 12 k-points, spin-polarised, light settings): 7 to 51 s each on 4 vCPUs (AMD EPYC).", "PBEsol+U relaxation (24 atoms, 36 k-points, spin-polarised, 6 steps): 14 s on 16 vCPUs (AMD EPYC).", "PBEsol+U single point with band energies, 3 runs (24 atoms, 150 k-points, spin-polarised): from 17 s (bands at 22 k-points) to 26 s (bands at 90 k-points) on 16 vCPUs (AMD EPYC), summing to 63 s.", "PBEsol+U DFPT permittivity and Born charges with their ground state (24 atoms, 90 k-points, further k-points of its own for the field's response, spin-polarised): 2.5 min on 16 vCPUs (AMD EPYC).", "phono3py and FourPhonon, phonon Boltzmann transport with three-phonon scattering and randomly sampled four-phonon processes, after a fit of force constants to given forces (12 atoms, 729 three-phonon q-points): 8.4 min on 16 vCPUs (Intel Xeon).", "Together these used 34 vCPU-hours."]}}